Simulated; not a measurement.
{"formula": "RbAmO2", "space_group": "P6_3/mmc", "property": "band gap", "method": {"name": "HSE06, without phonons or spin–orbit coupling", "program": "our DFT code", "known_error": "We have no test on such magnets, and in our tests on four magnetic dioxides of actinides HSE06 missed the measured gap by 0.3 eV on average."}, "notes": ["With americium this gap may depend on the code: in our one test, of its diiodide, VASP's was 0.4 eV narrower than our DFT code's.", "HSE06 with spin–orbit coupling isn't set up here for magnets.", "Spin–orbit coupling, which is left out, splits a partly filled f shell, and may change this gap markedly.", "The remaining notes are on the crystal's structure and ground state.", "Nearly all the compounds of Am from which the hull is built are copies of like elements' compounds, so a missing competing phase is likelier than usual.", "A partly filled 5f shell has several states in r²SCAN, and a calculation can end in one that is up to 0.1 eV per atom above the lowest, with another gap and another ranking of the magnetic orders. In our tests against measurement, r²SCAN bound trivalent americium too weakly, by about 0.8 eV for each Am atom, and tetravalent by 0.4. So it can make americium divalent where it really isn't.", "The ground state's moments on americium are the spins alone, without the orbital moments that spin–orbit coupling brings. In trivalent americium, the usual kind, the orbital moment cancels the spin, so americium may really have no moment.", "r²SCAN can give a metal moments that are too large, or that the real one lacks, and can choose the wrong order."], "caution": "The crystal's structure or ground state is in some doubt; see the notes after the results.", "values": {"band_gap_eV": 2.12, "gap_type": "direct", "valence_top_at": "Γ", "conduction_bottom_at": "Γ", "least_direct_gap_eV": 2.12, "band_gap_with_spin_orbit_eV": null}, "structure": {"cell": {"a": 3.627, "c": 12.93}, "sites": [["Rb", "2c", "1/3", "2/3", 0.25], ["Am", "2a", 0, 0, 0], ["O", "4f", "1/3", "2/3", 0.5888]], "relaxed_in": "r²SCAN", "starting_structure": "a guess, made by putting other elements into another crystal's structure, with its cell estimated from like compounds, by learned potentials and a fit to DFT's volumes"}, "ground_state": {"method": "r²SCAN", "program": "our DFT code", "energy_above_hull_meV_per_atom": 0, "band_gap_eV": 0.0, "band_gap_with_spin_orbit_eV": 0.0, "magnetic_order": "ferromagnetic", "kind_of_order_is_decided_in_this_method": false}, "notes_on_the_results": {"notes": ["Both edges belong to the majority spin.", "The structure was relaxed as a metal's, since r²SCAN leaves it no gap.", "The remaining notes are on the crystal's structure and ground state.", "The magnetic order is undecided, since the lowest states are too close to rank with confidence.", "r²SCAN puts the filled 5f levels of americium too high and the empty ones too low, which can close a gap, and then makes its magnetic order unreliable. Such salts are usually insulators, so the real crystal may well have a gap.", "Spin–orbit coupling takes the ground state's density of states at the Fermi level from 0.14 to 0.39 per eV per atom."]}, "run_times": {"this_property": ["Our DFT code, HSE06 single point with band energies, 2 runs (8 atoms, 192 k-points, bands at 5 k-points, spin-polarised): 3.3 to 4.3 min each on 16 vCPUs (Intel Xeon).", "Our DFT code, PBEsol+U single point, 2 runs (8 atoms, 32 k-points, spin-polarised): 8 s each on 4 vCPUs (Intel Xeon).", "Our DFT code, PBEsol+U search for the lowest filling of the orbitals (8 atoms, 32 k-points, spin-polarised, light settings): 42 s on 4 vCPUs (Intel Xeon).", "Together these used 2.1 vCPU-hours."]}}